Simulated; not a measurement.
{"formula": "Ca2RuAl3", "space_group": "R-3m", "property": "orbital make-up of the electronic states", "method": {"name": "r²SCAN, with Löwdin's projections of the states", "program": "our DFT code", "known_error": "In our tests on 61 crystals, our DFT code and VASP agreed within 0.05 eV on a centre and 1 point on a share nine times in ten, but another choice of orbitals often changes a share by 10 to 60% of itself, and typically moves a centre by 0.1 eV, or by 0.3 for an early metal's d and 0.7 for a metal's p."}, "notes": ["Our DFT code projects the states on free atoms' orbitals, made orthogonal by Löwdin's method, and our own script averages over energy, so counts and shares are approximate.", "A shell's centre is the mean energy of the middle 80% of its filled states, over all its element's atoms, and its marks are the means around their 10% and 90% points. Its count includes its share of the bonds, so a formally empty shell has one too.", "Energies are from the Fermi level, and states are counted down to −12 eV, or −17 for Al 3p. A shell may have gaps between its marks, so its centre is a mean and needn't be a level. Weight in a distant band can pull a mark far out, and the centre too.", "Densities of states are of both spins, and are converged to about 5%, except beside narrow peaks and in dips. Those at the Fermi level are averaged over about 0.1 eV, so beside a steep edge they take in its tail.", "The rest of the states lies in shells that aren't named, such as most elements' outer s, or in no orbital, as between the atoms. Most metals' empty p shells aren't projected on, so their neighbours' counts and shares take in part of that weight.", "The empty d shell of Ca is projected on for the shares, and not for the counts.", "The d shell of Ca is wide enough to take in part of the neighbours' states, so its weight at the Fermi level can be too high."], "caution": "The crystal's structure or ground state is in some doubt; see the notes after the results.", "structure": {"cell": {"a": 5.559, "c": 13.191}, "sites": [["Ca", "6c", 0, 0, 0.3723], ["Ru", "3a", 0, 0, 0], ["Al", "9d", 0.5, 0, 0.5]], "relaxed_in": "r²SCAN", "starting_structure": "a calculated one from the Alexandria database"}, "values": {"filled_shells": {"Ru 4d": {"electrons_per_atom": 7.7, "centre_eV": -1.82, "lower_mark_eV": -3.4, "upper_mark_eV": -0.6}, "Al 3p": {"electrons_per_atom": 2.6, "centre_eV": -2.63, "lower_mark_eV": -6.2, "upper_mark_eV": -0.5}}, "states_at_the_fermi_level_per_eV_per_atom": 0.62, "mean_states_per_eV_per_atom_in_ranges_from_the_fermi_level": {"−1.5 to 0 eV": 0.6, "−0.3 to 0 eV": 0.63, "0 to 0.3 eV": 0.6, "0 to 1.5 eV": 0.5}, "shares_at_the_fermi_level_percent": {"Al 3p": 36, "Ru 4d": 35, "Ca 3d": 21, "the rest": 8}, "states_at_the_fermi_level_per_eV_per_atom_of_its_element": {"Ca 3d": 0.39, "Ru 4d": 1.29, "Al 3p": 0.44}}, "ground_state": {"method": "r²SCAN", "program": "our DFT code", "energy_above_hull_meV_per_atom": 107, "magnetic_order": "ferromagnetic"}, "notes_on_the_results": {"notes": ["Within 1.5 eV of the Fermi level the density of states, per eV and atom and averaged over about 0.1 eV, is highest (0.96) at the lower end of that range. Within 1.5 eV of the Fermi level it is lowest (0.40) at −0.75 eV.", "The remaining notes are on the crystal's structure and ground state.", "DFT often gives a metal weak moments that the real one lacks, so this one's may not be real.", "The ground state leaves out spin–orbit coupling, which is strong on Ru, and can change or remove the moments, and with them the order and any gap."]}, "run_times": {"this_property": ["Our DFT code, r²SCAN single point with density of states, 2 runs (6 atoms, 8×8×8 k-mesh, 15×15×15 k-mesh for the density of states, spin-polarised): 22 to 32 s each on 16 vCPUs (Intel Xeon).", "Of these, the runs added for the analysis of the shells (methods run: r²SCAN) used 8.5 vCPU-minutes.", "Of these, the runs added for the analysis of the Fermi level (methods run: r²SCAN) used 5.9 vCPU-minutes.", "A calculation may also rest on runs that weren't added for it."]}}